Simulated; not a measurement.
{"formula": "CoSbTe", "space_group": "P2_13", "property": "effective masses", "method": {"name": "r²SCAN without spin–orbit coupling or phonons, as the bare bands' conductivity masses, averaged over each edge's carriers at 300 K", "program": "The DFT code and BoltzTraP2 26.3.1", "known_error": "We have no test on the edges of a gap that may lie between d levels, whose masses depend strongly on the functional."}, "notes": ["The distance to the next band is the least at one k-point, among the states within 0.1 eV of the edge.", "Spin–orbit coupling on its heavy atoms can change the masses markedly.", "Coordinates of k are in the reciprocal axes of the conventional cell."], "caution": "Some of these results are doubtful; see the notes after them.", "structure": {"cell": {"a": 6.25}, "sites": [["Co", "4a", 0.2501, 0.2501, 0.2501], ["Sb", "4a", 0.6192, 0.6192, 0.6192], ["Te", "4a", 0.8797, 0.8797, 0.8797]], "relaxed_in": "r²SCAN", "starting_structure": "a calculated one from the Alexandria database"}, "values": {"electron_mass_mₑ": 1.6, "electron_density_of_states_mass_mₑ": 3.9, "effective_density_of_conduction_states_at_300_K_per_cm3": 1.9e+20, "conduction_bottom_at": "near k = (0.06, 0, 0)", "distance_to_the_next_conduction_band_eV": 0.0, "hole_mass_mₑ": 0.42, "hole_density_of_states_mass_mₑ": 2.7, "effective_density_of_valence_states_at_300_K_per_cm3": 1.1e+20, "valence_top_at": "near k = (0.3, 0.29, 0)", "distance_to_the_next_valence_band_eV": 0.22}, "ground_state": {"method": "r²SCAN", "program": "dft", "energy_above_hull_meV_per_atom": 43, "magnetic_order": "none"}, "notes_on_the_results": {"notes": ["HSE06 puts the valence top near k = (0.23, 0, 0), so the holes' masses may differ from these.", "The gap of these bands, 0.48 eV, is well under HSE06's with spin–orbit coupling, 0.82, but HSE06 can overstate the gaps of such compounds, so either may be the nearer.", "The remaining notes are on the crystal's structure and ground state.", "The crystal lies 43 meV per atom above another structure of this formula, one built by analogy with a form of FeSbTe, in space group P2_1/c.", "Without spin–orbit coupling, a narrow gap in r²SCAN of a compound of Sb, Te, Hg or Tl can be too wide as well as too narrow."]}, "run_times": {"this_property": ["r²SCAN single point with band energies, 2 runs (12 atoms, 5×5×5 k-mesh): 12 s (bands at 2 k-points) and 14 s (bands at 22 k-points) on 4 vCPUs.", "r²SCAN single point with band energies, 5 runs (12 atoms, 5×5×5 k-mesh): from 20 s (bands at 127 k-points) to 30 s (bands at 320 k-points) on 16 vCPUs (AMD EPYC), summing to 2.2 min.", "BoltzTraP2, band interpolation and Boltzmann transport (12 atoms, 8 bands, 638 irreducible k-points): 16 s on 4 vCPUs (Intel Xeon).", "Together these used 38 vCPU-minutes."]}}